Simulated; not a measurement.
{"formula": "Pd2SnO6", "space_group": "C2/m", "property": "dielectric response", "method": {"name": "r²SCAN perturbation theory for the field, and r²SCAN+rVV10 finite displacements for the vibrations, at 0 K", "program": "dft", "known_error": "In our tests against measurements, in r²SCAN, electronic permittivities over 5, in transition metals' compounds, were typically 16% too high (12 crystals), and static ones under 20 in those compounds were 13% off (10, mostly measured at room temperature)."}, "notes": ["The indices and the reflectance, at normal incidence, hold well below the gap and above the vibrations, and the polarisability is by Clausius and Mossotti's relation. A single permittivity is a mean over directions, and the single index and the reflectance follow from the mean electronic permittivity. The principal indices are listed lowest first, and the birefringence is their spread.", "Tensors have x along a and y in the plane of a and b, and a Born tensor is that of the atom at its site's listed position, with a row for each direction of the field. An element's sites are numbered in the structure's order.", "The listed frequencies are harmonic, at Γ and transverse, with each degenerate set given once. Stability away from Γ wasn't calculated.", "The values leave out spin–orbit coupling.", "The remaining notes are on the crystal's structure and ground state.", "The gap of an oxide of Zn, Cd, In or tetravalent Sn in r²SCAN+rVV10 is often half the real one."], "structure": {"cell": {"a": 12.236, "b": 3.11, "c": 5.572, "beta": 93.13}, "sites": [["Pd", "4i", 0.3326, 0, 0.6604], ["Sn", "2a", 0, 0, 0], ["O", "4i", 0.1678, 0, 0.1101], ["O", "4i", 0.1716, 0, 0.5725], ["O", "4i", 0.4937, 0, 0.7544]], "relaxed_in": "r²SCAN+rVV10", "starting_structure": "a calculated one from the Alexandria database"}, "values": {"static_permittivity": 11.7, "electronic_permittivity": 7.26, "ionic_permittivity": 4.43, "refractive_index": 2.69, "principal_refractive_indices": [1.972, 2.864, 3.113], "birefringence": 1.141, "reflectance_below_the_gap": 0.21, "electronic_polarisability_Å3_per_formula_unit": 17.1, "static_permittivity_tensor": [[10.5, 0, 4.49], [0, 15.3, 0], [4.49, 0, 9.22]], "electronic_permittivity_tensor": [[6.22, 0, 2.15], [0, 9.69, 0], [2.15, 0, 5.87]], "born_charges_e": [{"site": "Pd", "mean": 3.1, "tensor": [[2.4, 0, 1.19], [0, 4.97, 0], [1.32, 0, 1.91]]}, {"site": "Sn", "mean": 4.39, "tensor": [[4.09, 0, 2.37], [0, 4.29, 0], [1.94, 0, 4.8]]}, {"site": "O1", "mean": -1.75, "tensor": [[-0.89, 0, -0.73], [0, -2.89, 0], [-0.47, 0, -1.48]]}, {"site": "O2", "mean": -1.62, "tensor": [[-1.22, 0, -0.53], [0, -2.6, 0], [-0.71, 0, -1.05]]}, {"site": "O3", "mean": -1.92, "tensor": [[-2.33, 0, -1.12], [0, -1.63, 0], [-1.11, 0, -1.78]]}], "infrared_active_frequencies_cm-1": [81, 158, 246, 421, 483, 483, 511, 511, 540, 552, 578, 583], "permittivity_that_each_adds": [0.38, 0.24, 0.43, 0.13, 0.12, 1.08, 0.34, 1.29, 0.24, 0.02, 0.09, 0.07], "other_optical_frequencies_cm-1": [132, 189, 267, 464, 486, 499, 504, 520, 525, 527, 567, 590], "highest_polar_longitudinal_frequency_cm-1": 634}, "ground_state": {"method": "r²SCAN+rVV10", "program": "dft", "energy_above_hull_meV_per_atom": 102, "magnetic_order": "none"}, "notes_on_the_results": {"notes": ["Light that passes straight through the layers has indices of 2.864 and 3.113, which differ by 0.249.", "For a field straight across the layers the static permittivity is 5.35. Of the 4.43 that the ions add to the mean permittivity, 1.29 comes from the vibration at 511 cm⁻¹ (kinetic energy 78% O and 22% Pd), 1.08 from that at 483 cm⁻¹ (86% O) and 0.43 from that at 246 cm⁻¹ (60% Sn, 23% Pd and 17% O). The lowest vibration that adds 0.1 or more is at 81 cm⁻¹ (56% Sn, 26% Pd and 18% O), and adds 0.38. The polar vibrations' mean frequency, weighted by what each adds and taken over inverse squares, is 224 cm⁻¹.", "The lowest optical vibration's kinetic energy is 56% Sn, 26% Pd and 18% O, and the highest one's 87% O and 13% Pd.", "The structure's symmetry forbids piezoelectricity."]}, "run_times": {"this_property": ["r²SCAN+rVV10 finite-difference Γ-point phonons with their ground state (9 atoms, 150 k-points): 56 s on 16 vCPUs (Intel Xeon).", "r²SCAN DFPT permittivity and Born charges with their ground state (9 atoms, 150 k-points, further k-points of its own for the field's response): 21 s on 16 vCPUs (Intel Xeon).", "Together these used 21 vCPU-minutes."]}}